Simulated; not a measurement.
{"formula": "K2RuCl6", "space_group": "C2/m", "property": "a calculation that gave no result", "of": {"calculation": "the dielectric response"}, "method": {"name": "the dielectric response, for the crystal as relaxed in r²SCAN+rVV10", "program": "dft"}, "notes": ["Perturbation theory here doesn't take r²SCAN+rVV10 with spin. So this calculation moves atoms for the vibrations and the Born charges, and takes the electronic permittivity from HSE06, or failing that from PBEsol. It also repeats the whole in PBEsol, for comparison.", "The remaining notes are on the crystal's structure and ground state.", "Without a U, the gap in r²SCAN+rVV10 of a compound with moments on an open d shell can be several times too narrow.", "r²SCAN+rVV10 can choose the wrong magnetic order, or give one to a crystal that really has none."], "caution": "The crystal's structure or ground state is in some doubt; see the notes after the results.", "structure": {"cell": {"a": 11.552, "b": 6.974, "c": 11.492, "beta": 104.25}, "sites": [["K", "4i", 0.1192, 0, 0.3707], ["K", "4i", 0.3785, 0, 0.1277], ["Ru", "4i", 0.2512, 0, 0.7492], ["Cl", "4i", 0.1099, 0, 0.8598], ["Cl", "4i", 0.3929, 0, 0.6398], ["Cl", "8j", 0.1411, 0.2623, 0.1239], ["Cl", "8j", 0.1429, 0.2375, 0.623]], "relaxed_in": "r²SCAN+rVV10", "starting_structure": "a calculated one from the Materials Project"}, "ground_state": {"method": "r²SCAN+rVV10", "program": "dft", "energy_above_hull_meV_per_atom": 0, "magnetic_order": "antiferromagnetic"}, "notes_on_the_results": {"notes": ["The electrons, or their response, did not reach self-consistency.", "The remaining notes are on the crystal's structure and ground state.", "The crystal's relaxation began in space group Fm-3m with 9 atoms in the primitive cell, and didn't keep that symmetry.", "The ground state leaves out spin–orbit coupling, which is strong on Ru, and can change or remove the moments, and with them the order and any gap."]}, "run_times": {"this_calculation": ["r²SCAN+rVV10 finite-difference Γ-point phonons with their ground state, with its SCF unconverged, 2 runs (36 atoms, 60 k-points, spin-polarised): 32 to 67 min each on 16 vCPUs (AMD EPYC)."]}}